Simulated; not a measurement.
{"formula": "GdScGe", "space_group": "I4/mmm", "property": "magnetic ground state among collinear orders", "method": {"name": "r²SCAN", "program": "dft", "known_error": "On compounds whose moments are Gd's in our tests, it told rightly whether a magnet has a net moment or is an antiferromagnet in 74 of 88, and gave a net moment to 14 of the 68 antiferromagnets. Its competing phases and elements may have used one too. Put on one zero, their energies agreed within 0.13 meV per atom in nine of ten, but about one magnetic run in fifty ended in another state."}, "notes": ["The moments are spins alone, and a site's is that within a sphere whose radius is about 0.4 of its atom's shortest bond.", "The polarisation is averaged over about 0.1 eV.", "A real form can lie above another if it is made at high pressure or temperature. DFT can also misrank two forms, as r²SCAN puts rutile above anatase, and hcp Co above bcc.", "r²SCAN can choose the wrong magnetic order in a metal."], "caution": "Some of these results are doubtful; see the notes after them.", "structure": {"cell": {"a": 4.25, "c": 15.673}, "sites": [["Gd", "4e", 0, 0, 0.1782], ["Sc", "4c", 0, 0.5, 0], ["Ge", "4e", 0, 0, 0.3753]], "relaxed_in": "r²SCAN", "starting_structure": "a calculated one from the Materials Project"}, "values": {"magnetic_order": "ferromagnetic", "kind_of_order_is_decided_in_this_method": true, "net_moment_μB_per_formula_unit": 8.05, "magnetisation_T": 1.33, "site_moments_μB": {"Gd": 7.32, "Sc": 0.21, "Ge": -0.11}, "spin_polarisation_at_fermi_level_percent": 62, "list_of_orders": [{"order": "parallel spins", "energy_meV_per_magnetic_atom": 0}, {"order": "spins opposed in none of the Gd–Gd pairs at 3.75 Å, none at 4.25 Å and all at 5.59 Å", "energy_meV_per_magnetic_atom": 61}, {"order": "spins opposed in 1/4 of the Gd–Gd pairs at 3.75 Å, 1/4 at 4.25 Å and half at 5.59 Å", "energy_meV_per_magnetic_atom": 80}, {"order": "spins opposed in half of the Gd–Gd pairs at 3.75 Å, half at 4.25 Å and none at 5.59 Å", "energy_meV_per_magnetic_atom": 139}, {"order": "spins opposed in all of the Gd–Gd pairs at 3.75 Å, none at 4.25 Å and all at 5.59 Å", "energy_meV_per_magnetic_atom": 151}]}, "measured": ["The measured magnetic order is ferromagnetic (Couillaud et al., Intermetallics, 2011).", "The measured net moment is 7.1 μB per formula unit, from the magnetisation at 70 kOe (quoted by Del Rose et al., Physical Review Materials, 2022).", "A real order can be non-collinear, or repeat over a longer distance than any of the few arrangements that are calculated.", "A measured moment includes the orbital part, which a calculation without spin–orbit coupling leaves out.", "Measured: net moment 2.37 μB/atom (from the magnetisation at 70 kOe).", "Measured: saturation moment per atom 2.467 μB (magnetization at 70 kOe).", "Measured: saturation moment per atom 2.333 μB (approximate)."], "ground_state": {"method": "r²SCAN", "program": "dft", "energy_above_hull_meV_per_atom": 21}, "notes_on_the_results": {"notes": ["By their coarse meshes of k-points, the list's energies can be several meV off.", "The crystal lies 21 meV per atom above another structure of this formula, one from our own calculations in space group Pnma.", "This is the lowest state found from nine collinear starts. The list's distances and energies, per Gd, are from rougher runs with fewer k-points, on the structure relaxed from parallel spins. With the two compared states relaxed and with the full k-points, the best other state lies 60 meV per Gd higher. The list leaves out further states, from +151 up."]}}